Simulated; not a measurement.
{"material": "amorphous Ge₀.₆Mg₀.₄O₁.₆ on GaN", "family": "amorphous insulators on GaN and silicon carbide", "design": {"channel": "GaN", "host": "Ge", "guest": "Mg", "share": 0.4, "nitrogen": 0}, "what": "one periodic stack of amorphous Ge₀.₆Mg₀.₄O₁.₆ and GaN(0001), with two interfaces", "formula": "Ga120Mg19Ge29H18N120O86", "method": "Quenched from the melt with the learned potential PET-MAD, and partly relaxed in r²SCAN with the channel's inner planes held. The barriers use this stack's line-up, HSE06 edges for the channel, and dielectric-dependent PBE0 edges for the vibrating glass. The channel is two mirrored halves, whose backs are capped with hydrogen and face each other across a gap.", "check_against_measurements": {"summary": "Barriers for holes were compared with 18 photoemission values from three groups, mostly of simple oxides on GaN. A change of insulator within one group's values was 0.63 eV off, against 1.03 eV for predicting no change, but among the metal oxides alone it was hardly better than predicting no change. Barriers for electrons failed the same check (1.6 eV off, no better than no change), and oxynitrides, the interface's own dipole and the other properties are unchecked.", "properties": {"barrier for holes": {"bar": "missed, with an error in a change of 0.63 eV, where 0.5 was allowed and predicting no change gives 1.03", "least_change_taken_as_resolved": "0.65 eV"}}, "failed": {"barrier for electrons": "an error in a change of 1.63 eV, against a bar of 0.50 and 1.60 for predicting no change"}}, "caveats": ["The hybrid's gaps of these glasses can miss those of real films by about 2 eV either way. Silica's is 9.9 eV against a measured 8.9 (Afanas'ev and Stesmans, 2000), and MgO's barriers on GaN are 2.3 eV for holes and 0.1 for electrons, against a measured 1.2 and 2.8 (Supardan and colleagues, 2019)."], "caution": "Some of these results are doubtful; see the notes after them.", "quench_ps": 14.4, "barriers_ev": {"electrons": 0.797, "holes": 2.15}, "r2scan_gap_at_one_k_point_ev": 2.272, "largest_force_left_ev_angstrom": 0.12, "structure_from_learned_potential": {"lattice_angstrom": [[9.567, 5.524, 0.0], [-9.567, 5.524, 0.0], [0.0, 0.0, 46.479]], "sites_fractional": [["Ga", 0.0043, 0.4972, 0.6053], ["Ga", 0.1713, 0.834, 0.6022], ["Ga", 0.9992, 0.9943, 0.6045], ["Ga", 0.1688, 0.3318, 0.6007], ["Ga", 0.3409, 0.6629, 0.6043], ["Ga", 0.3365, 0.1638, 0.6004], ["Ga", 0.5053, 0.5005, 0.6002], ["Ga", 0.6715, 0.8356, 0.6072], ["Ga", 0.5021, 0.9986, 0.6055], ["Ga", 0.6702, 0.3358, 0.6025], ["Ga", 0.8419, 0.6685, 0.6049], ["Ga", 0.8344, 0.1663, 0.6031], ["N", 0.1716, 0.6637, 0.5915], ["N", 0.3388, 0.9978, 0.5886], ["N", 0.1659, 0.1622, 0.5901], ["N", 0.3363, 0.4975, 0.5883], ["N", 0.5039, 0.833, 0.5909], ["N", 0.5037, 0.3331, 0.5879], ["N", 0.6743, 0.6702, 0.5911], ["N", 0.8363, 0.0006, 0.5905], ["N", 0.6676, 0.1661, 0.5904], ["N", 0.8399, 0.5009, 0.5904], ["N", 0.0038, 0.8331, 0.5889], ["N", 0.0012, 0.3318, 0.5893], ["Ga", 0.1674, 0.6658, 0.5486], ["Ga", 0.3346, 0.9991, 0.5473], ["Ga", 0.1656, 0.1651, 0.5477], ["Ga", 0.3337, 0.5004, 0.5469], ["Ga", 0.501, 0.8337, 0.5488], ["Ga", 0.5008, 0.3333, 0.5467], ["Ga", 0.669, 0.6689, 0.5485], ["Ga", 0.8334, 0.9996, 0.5485], ["Ga", 0.6661, 0.1659, 0.5482], ["Ga", 0.8346, 0.5007, 0.5483], ["Ga", 0.0002, 0.8334, 0.5477], ["Ga", 0.9993, 0.3333, 0.5476], ["N", 0.0, 0.5, 0.534], ["N", 0.1667, 0.8333, 0.534], ["N", 0.0, 0.0, 0.534], ["N", 0.1667, 0.3333, 0.534], ["N", 0.3333, 0.6667, 0.534], ["N", 0.3333, 0.1667, 0.534], ["N", 0.5, 0.5, 0.534], ["N", 0.6667, 0.8333, 0.534], ["N", 0.5, 0.0, 0.534], ["N", 0.6667, 0.3333, 0.534], ["N", 0.8333, 0.6667, 0.534], ["N", 0.8333, 0.1667, 0.534], ["Ga", 0.0, 0.5, 0.4919], ["Ga", 0.1667, 0.8333, 0.4919], ["Ga", 0.0, 0.0, 0.4919], ["Ga", 0.1667, 0.3333, 0.4919], ["Ga", 0.3333, 0.6667, 0.4919], ["Ga", 0.3333, 0.1667, 0.4919], ["Ga", 0.5, 0.5, 0.4919], ["Ga", 0.6667, 0.8333, 0.4919], ["Ga", 0.5, 0.0, 0.4919], ["Ga", 0.6667, 0.3333, 0.4919], ["Ga", 0.8333, 0.6667, 0.4919], ["Ga", 0.8333, 0.1667, 0.4919], ["N", 0.1667, 0.6667, 0.4781], ["N", 0.3333, 1.0, 0.4781], ["N", 0.1667, 0.1667, 0.4781], ["N", 0.3333, 0.5, 0.4781], ["N", 0.5, 0.8333, 0.4781], ["N", 0.5, 0.3333, 0.4781], ["N", 0.6667, 0.6667, 0.4781], ["N", 0.8333, 1.0, 0.4781], ["N", 0.6667, 0.1667, 0.4781], ["N", 0.8333, 0.5, 0.4781], ["N", 0.0, 0.8333, 0.4781], ["N", 1.0, 0.3333, 0.4781], ["Ga", 0.1667, 0.6667, 0.436], ["Ga", 0.3333, 1.0, 0.436], ["Ga", 0.1667, 0.1667, 0.436], ["Ga", 0.3333, 0.5, 0.436], ["Ga", 0.5, 0.8333, 0.436], ["Ga", 0.5, 0.3333, 0.436], ["Ga", 0.6667, 0.6667, 0.436], ["Ga", 0.8333, 1.0, 0.436], ["Ga", 0.6667, 0.1667, 0.436], ["Ga", 0.8333, 0.5, 0.436], ["Ga", 0.0, 0.8333, 0.436], ["Ga", 1.0, 0.3333, 0.436], ["N", 0.0, 0.5, 0.4223], ["N", 0.1667, 0.8333, 0.4223], ["N", 0.0, 0.0, 0.4223], ["N", 0.1667, 0.3333, 0.4223], ["N", 0.3333, 0.6667, 0.4223], ["N", 0.3333, 0.1667, 0.4223], ["N", 0.5, 0.5, 0.4223], ["N", 0.6667, 0.8333, 0.4223], ["N", 0.5, 0.0, 0.4223], ["N", 0.6667, 0.3333, 0.4223], ["N", 0.8333, 0.6667, 0.4223], ["N", 0.8333, 0.1667, 0.4223], ["Ga", 0.0, 0.5, 0.3801], ["Ga", 0.1667, 0.8333, 0.3801], ["Ga", 0.0, 0.0, 0.3801], ["Ga", 0.1667, 0.3333, 0.3801], ["Ga", 0.3333, 0.6667, 0.3801], ["Ga", 0.3333, 0.1667, 0.3801], ["Ga", 0.5, 0.5, 0.3801], ["Ga", 0.6667, 0.8333, 0.3801], ["Ga", 0.5, 0.0, 0.3801], ["Ga", 0.6667, 0.3333, 0.3801], ["Ga", 0.8333, 0.6667, 0.3801], ["Ga", 0.8333, 0.1667, 0.3801], ["N", 0.1667, 0.6667, 0.3664], ["N", 0.3333, 1.0, 0.3664], ["N", 0.1667, 0.1667, 0.3664], ["N", 0.3333, 0.5, 0.3664], ["N", 0.5, 0.8333, 0.3664], ["N", 0.5, 0.3333, 0.3664], ["N", 0.6667, 0.6667, 0.3664], ["N", 0.8333, 1.0, 0.3664], ["N", 0.6667, 0.1667, 0.3664], ["N", 0.8333, 0.5, 0.3664], ["N", 0.0, 0.8333, 0.3664], ["N", 1.0, 0.3333, 0.3664], ["H", 0.3333, 1.0, 0.3444], ["H", 0.1667, 0.1667, 0.3444], ["H", 0.3333, 0.5, 0.3444], ["H", 0.5, 0.8333, 0.3444], ["H", 0.6667, 0.6667, 0.3444], ["H", 0.6667, 0.1667, 0.3444], ["H", 0.8333, 0.5, 0.3444], ["H", 0.0, 0.8333, 0.3444], ["H", 1.0, 0.3333, 0.3444], ["Ga", 0.9963, 0.5024, 0.002], ["Ga", 0.1642, 0.8285, 0.0005], ["Ga", 0.9976, 0.9991, 0.9995], ["Ga", 0.1661, 0.3332, 0.9997], ["Ga", 0.3288, 0.6664, 0.9994], ["Ga", 0.3317, 0.1689, 0.9997], ["Ga", 0.4961, 0.4996, 0.0012], ["Ga", 0.6655, 0.8314, 0.0006], ["Ga", 0.4974, 0.9978, 0.0006], ["Ga", 0.6646, 0.3356, 0.0018], ["Ga", 0.8306, 0.6631, 0.0007], ["Ga", 0.8356, 0.1707, 0.0001], ["N", 0.1661, 0.6661, 0.0154], ["N", 0.332, 0.0015, 0.0131], ["N", 0.1639, 0.1645, 0.014], ["N", 0.3302, 0.5018, 0.0141], ["N", 0.4977, 0.8321, 0.0135], ["N", 0.4974, 0.3321, 0.0143], ["N", 0.6645, 0.665, 0.0145], ["N", 0.8327, 0.0019, 0.0132], ["N", 0.6649, 0.167, 0.0137], ["N", 0.8279, 0.4979, 0.0154], ["N", 0.9969, 0.8314, 0.0133], ["N", 0.0009, 0.3358, 0.0136], ["Ga", 0.1674, 0.6669, 0.0564], ["Ga", 0.3332, 0.0005, 0.0555], ["Ga", 0.1664, 0.1663, 0.0557], ["Ga", 0.3326, 0.5006, 0.0557], ["Ga", 0.4993, 0.8326, 0.0556], ["Ga", 0.4995, 0.333, 0.0561], ["Ga", 0.6664, 0.6663, 0.056], ["Ga", 0.8336, 0.0003, 0.0555], ["Ga", 0.6666, 0.1666, 0.0558], ["Ga", 0.8327, 0.5, 0.0567], ["Ga", 0.9997, 0.8331, 0.0555], ["Ga", 0.0007, 0.3338, 0.0557], ["N", 0.0, 0.5, 0.0696], ["N", 0.1667, 0.8333, 0.0696], ["N", 0.0, 0.0, 0.0696], ["N", 0.1667, 0.3333, 0.0696], ["N", 0.3333, 0.6667, 0.0696], ["N", 0.3333, 0.1667, 0.0696], ["N", 0.5, 0.5, 0.0696], ["N", 0.6667, 0.8333, 0.0696], ["N", 0.5, 0.0, 0.0696], ["N", 0.6667, 0.3333, 0.0696], ["N", 0.8333, 0.6667, 0.0696], ["N", 0.8333, 0.1667, 0.0696], ["Ga", 0.0, 0.5, 0.1118], ["Ga", 0.1667, 0.8333, 0.1118], ["Ga", 0.0, 0.0, 0.1118], ["Ga", 0.1667, 0.3333, 0.1118], ["Ga", 0.3333, 0.6667, 0.1118], ["Ga", 0.3333, 0.1667, 0.1118], ["Ga", 0.5, 0.5, 0.1118], ["Ga", 0.6667, 0.8333, 0.1118], ["Ga", 0.5, 0.0, 0.1118], ["Ga", 0.6667, 0.3333, 0.1118], ["Ga", 0.8333, 0.6667, 0.1118], ["Ga", 0.8333, 0.1667, 0.1118], ["N", 0.1667, 0.6667, 0.1255], ["N", 0.3333, 1.0, 0.1255], ["N", 0.1667, 0.1667, 0.1255], ["N", 0.3333, 0.5, 0.1255], ["N", 0.5, 0.8333, 0.1255], ["N", 0.5, 0.3333, 0.1255], ["N", 0.6667, 0.6667, 0.1255], ["N", 0.8333, 1.0, 0.1255], ["N", 0.6667, 0.1667, 0.1255], ["N", 0.8333, 0.5, 0.1255], ["N", 0.0, 0.8333, 0.1255], ["N", 1.0, 0.3333, 0.1255], ["Ga", 0.1667, 0.6667, 0.1676], ["Ga", 0.3333, 1.0, 0.1676], ["Ga", 0.1667, 0.1667, 0.1676], ["Ga", 0.3333, 0.5, 0.1676], ["Ga", 0.5, 0.8333, 0.1676], ["Ga", 0.5, 0.3333, 0.1676], ["Ga", 0.6667, 0.6667, 0.1676], ["Ga", 0.8333, 1.0, 0.1676], ["Ga", 0.6667, 0.1667, 0.1676], ["Ga", 0.8333, 0.5, 0.1676], ["Ga", 0.0, 0.8333, 0.1676], ["Ga", 1.0, 0.3333, 0.1676], ["N", 0.0, 0.5, 0.1814], ["N", 0.1667, 0.8333, 0.1814], ["N", 0.0, 0.0, 0.1814], ["N", 0.1667, 0.3333, 0.1814], ["N", 0.3333, 0.6667, 0.1814], ["N", 0.3333, 0.1667, 0.1814], ["N", 0.5, 0.5, 0.1814], ["N", 0.6667, 0.8333, 0.1814], ["N", 0.5, 0.0, 0.1814], ["N", 0.6667, 0.3333, 0.1814], ["N", 0.8333, 0.6667, 0.1814], ["N", 0.8333, 0.1667, 0.1814], ["Ga", 0.0, 0.5, 0.2235], ["Ga", 0.1667, 0.8333, 0.2235], ["Ga", 0.0, 0.0, 0.2235], ["Ga", 0.1667, 0.3333, 0.2235], ["Ga", 0.3333, 0.6667, 0.2235], ["Ga", 0.3333, 0.1667, 0.2235], ["Ga", 0.5, 0.5, 0.2235], ["Ga", 0.6667, 0.8333, 0.2235], ["Ga", 0.5, 0.0, 0.2235], ["Ga", 0.6667, 0.3333, 0.2235], ["Ga", 0.8333, 0.6667, 0.2235], ["Ga", 0.8333, 0.1667, 0.2235], ["N", 0.1667, 0.6667, 0.2373], ["N", 0.3333, 1.0, 0.2373], ["N", 0.1667, 0.1667, 0.2373], ["N", 0.3333, 0.5, 0.2373], ["N", 0.5, 0.8333, 0.2373], ["N", 0.5, 0.3333, 0.2373], ["N", 0.6667, 0.6667, 0.2373], ["N", 0.8333, 1.0, 0.2373], ["N", 0.6667, 0.1667, 0.2373], ["N", 0.8333, 0.5, 0.2373], ["N", 0.0, 0.8333, 0.2373], ["N", 1.0, 0.3333, 0.2373], ["H", 0.3333, 1.0, 0.2592], ["H", 0.1667, 0.1667, 0.2592], ["H", 0.3333, 0.5, 0.2592], ["H", 0.5, 0.8333, 0.2592], ["H", 0.6667, 0.6667, 0.2592], ["H", 0.6667, 0.1667, 0.2592], ["H", 0.8333, 0.5, 0.2592], ["H", 0.0, 0.8333, 0.2592], ["H", 1.0, 0.3333, 0.2592], ["O", 0.4209, 0.2241, 0.8246], ["O", 0.1749, 0.321, 0.9608], ["O", 0.0599, 0.3777, 0.7421], ["O", 0.1134, 0.0124, 0.9087], ["O", 0.0271, 0.8605, 0.7429], ["O", 0.8884, 0.6796, 0.6435], ["O", 0.8939, 0.4791, 0.75], ["Ge", 0.0294, 0.8431, 0.66], ["Ge", 0.3217, 0.3516, 0.8026], ["O", 0.2115, 0.9143, 0.8329], ["Ge", 0.6698, 0.692, 0.9372], ["O", 0.5605, 0.4691, 0.859], ["Ge", 0.668, 0.1677, 0.9482], ["O", 0.6974, 0.9651, 0.8067], ["O", 0.7632, 0.955, 0.7498], ["O", 0.8392, 0.183, 0.6438], ["Ge", 0.3618, 0.8054, 0.7268], ["O", 0.7907, 0.2653, 0.8081], ["O", 0.032, 0.6189, 0.8541], ["Mg", 0.1715, 0.3921, 0.8635], ["Mg", 0.8615, 0.4136, 0.8437], ["Ge", 0.7259, 0.6597, 0.7169], ["Ge", 0.3359, 0.4737, 0.6584], ["Ge", 0.7017, 0.1054, 0.8249], ["O", 0.6807, 0.8608, 0.6457], ["O", 0.506, 0.9491, 0.744], ["O", 0.1347, 0.7198, 0.9104], ["Mg", 0.3433, 0.0107, 0.6647], ["O", 0.2622, 0.2039, 0.7797], ["O", 0.2835, 0.0778, 0.7299], ["O", 0.6605, 0.3478, 0.6424], ["O", 0.5215, 0.2213, 0.6864], ["O", 0.8864, 0.3622, 0.6911], ["O", 0.3809, 0.644, 0.6428], ["Ge", 0.0767, 0.5595, 0.8907], ["Mg", 0.1967, 0.9901, 0.9432], ["Ge", 0.3271, 0.3388, 0.9457], ["Mg", 0.5227, 0.3628, 0.7152], ["Ge", 0.9163, 0.9381, 0.7459], ["O", 0.3182, 0.8902, 0.6979], ["O", 0.8194, 0.8094, 0.9162], ["O", 0.0953, 0.4827, 0.9248], ["Mg", 0.7247, 0.3322, 0.7744], ["O", 0.3291, 0.7524, 0.8348], ["O", 0.7546, 0.2028, 0.7429], ["Ge", 0.3771, 0.0439, 0.8211], ["Ge", 0.7711, 0.4983, 0.9363], ["O", 0.329, 0.3475, 0.908], ["Ge", 0.9009, 0.3539, 0.7285], ["O", 0.8624, 0.4666, 0.9108], ["O", 0.6588, 0.817, 0.9615], ["O", 0.4854, 0.4691, 0.6401], ["O", 0.9885, 0.3844, 0.8735], ["Ge", 0.1423, 0.6504, 0.9449], ["Mg", 0.1804, 0.1815, 0.6976], ["Ge", 0.6758, 0.0226, 0.7302], ["O", 0.0141, 0.2, 0.6837], ["O", 0.0971, 0.191, 0.8618], ["O", 0.8313, 0.1979, 0.9607], ["O", 0.5217, 0.6949, 0.863], ["Mg", 0.2396, 0.1664, 0.8852], ["O", 0.7238, 0.5202, 0.6994], ["O", 0.6776, 0.2886, 0.859], ["O", 0.0475, 0.1179, 0.7366], ["Mg", 0.1573, 0.5432, 0.7716], ["O", 0.0008, 0.4725, 0.6454], ["Ge", 0.1465, 0.2817, 0.753], ["O", 0.4545, 0.7448, 0.7038], ["O", 0.6931, 0.1733, 0.9122], ["O", 0.2594, 0.4958, 0.6902], ["Mg", 0.5133, 0.8343, 0.6648], ["O", 0.674, 0.3326, 0.9597], ["Ge", 0.4909, 0.3121, 0.6573], ["O", 0.524, 0.0103, 0.9601], ["O", 0.9075, 0.0891, 0.9057], ["Mg", 0.5197, 0.5837, 0.8329], ["Mg", 0.8398, 0.0073, 0.6677], ["Ge", 0.995, 0.3207, 0.6622], ["O", 0.7493, 0.4847, 0.8009], ["O", 0.3283, 0.1805, 0.9589], ["O", 0.5397, 0.2946, 0.7546], ["O", 0.6967, 0.7113, 0.8108], ["O", 0.4755, 0.477, 0.9623], ["O", 0.8251, 0.8382, 0.7093], ["Ge", 0.1601, 0.8845, 0.7152], ["Mg", 0.8816, 0.5403, 0.6727], ["O", 0.0131, 0.9913, 0.96], ["Mg", 0.4833, 0.8137, 0.9354], ["O", 0.1798, 0.8642, 0.6411], ["O", 0.0977, 0.6537, 0.7958], ["O", 0.7832, 0.6332, 0.9615], ["O", 0.985, 0.56, 0.9658], ["Ge", 0.808, 0.8956, 0.8114], ["O", 0.3571, 0.1656, 0.6394], ["O", 0.1712, 0.3563, 0.6409], ["O", 0.2497, 0.5831, 0.8792], ["O", 0.6502, 0.5324, 0.9183], ["O", 0.3713, 0.3407, 0.6813], ["O", 0.1822, 0.3752, 0.7865], ["O", 0.0209, 0.7371, 0.6911], ["O", 0.7808, 0.1116, 0.8585], ["O", 0.4562, 0.8808, 0.8942], ["Ge", 0.3995, 0.7437, 0.8694], ["O", 0.3105, 0.6854, 0.9598], ["O", 0.7683, 0.6585, 0.7552], ["O", 0.1895, 0.7656, 0.7404], ["O", 0.3835, 0.0279, 0.784], ["O", 0.3272, 0.6366, 0.7482], ["O", 0.5223, 0.0365, 0.8363], ["O", 0.3172, 0.4202, 0.8355], ["Ge", 0.9189, 0.0799, 0.867], ["O", 0.1478, 0.9928, 0.6856], ["Mg", 0.6605, 0.1698, 0.6674], ["Ge", 0.9534, 0.9742, 0.9241], ["Ge", 0.6758, 0.5746, 0.7869], ["Mg", 0.4999, 0.5321, 0.8928], ["O", 0.5194, 0.6716, 0.92], ["O", 0.6891, 0.0315, 0.6927], ["Ge", 0.1621, 0.7322, 0.8294], ["Mg", 0.9112, 0.3024, 0.9151], ["O", 0.8798, 0.9308, 0.8463], ["O", 0.4895, 0.493, 0.7916], ["Mg", 0.9952, 0.6829, 0.7617], ["O", 0.9753, 0.9604, 0.6442], ["O", 0.4154, 0.1613, 0.8795], ["O", 0.9341, 0.9364, 0.7852], ["O", 0.1807, 0.8288, 0.9615], ["Ge", 0.3763, 0.5609, 0.7198], ["Ge", 0.3745, 0.1487, 0.761], ["O", 0.5028, 0.9989, 0.6456], ["Ge", 0.5303, 0.3024, 0.8572], ["O", 0.3004, 0.3678, 0.733], ["O", 0.5397, 0.565, 0.7214], ["Mg", 0.5588, 0.0862, 0.8815]]}, "structure_after_r2scan": {"lattice_angstrom": [[9.567, 5.524, 0.0], [-9.567, 5.524, 0.0], [0.0, 0.0, 46.479]], "sites_fractional": [["Ga", 0.0045, 0.4988, 0.605], ["Ga", 0.1709, 0.8352, 0.6022], ["Ga", 0.9992, 0.9953, 0.6044], ["Ga", 0.1689, 0.3333, 0.6007], ["Ga", 0.3413, 0.6643, 0.6043], ["Ga", 0.3365, 0.1649, 0.6003], ["Ga", 0.5053, 0.5016, 0.6001], ["Ga", 0.6713, 0.837, 0.6069], ["Ga", 0.5016, 0.9992, 0.6052], ["Ga", 0.67, 0.337, 0.6025], ["Ga", 0.8419, 0.6696, 0.6049], ["Ga", 0.8347, 0.1683, 0.603], ["N", 0.1721, 0.6654, 0.5914], ["N", 0.3384, 0.9989, 0.5886], ["N", 0.1661, 0.1637, 0.5901], ["N", 0.3365, 0.4989, 0.5883], ["N", 0.5036, 0.8339, 0.5906], ["N", 0.5039, 0.3343, 0.5879], ["N", 0.6744, 0.6713, 0.5911], ["N", 0.8367, 0.0024, 0.5904], ["N", 0.6676, 0.1673, 0.5903], ["N", 0.8398, 0.5021, 0.5903], ["N", 0.0035, 0.8342, 0.5889], ["N", 0.0017, 0.3335, 0.5892], ["Ga", 0.1675, 0.6662, 0.5486], ["Ga", 0.3346, 0.9992, 0.5473], ["Ga", 0.1656, 0.1654, 0.5477], ["Ga", 0.3337, 0.5006, 0.5469], ["Ga", 0.5009, 0.8338, 0.5487], ["Ga", 0.5009, 0.3335, 0.5467], ["Ga", 0.6692, 0.6691, 0.5485], ["Ga", 0.8335, 0.9999, 0.5484], ["Ga", 0.666, 0.1661, 0.5481], ["Ga", 0.8346, 0.501, 0.5482], ["Ga", 0.0001, 0.8335, 0.5477], ["Ga", 0.9994, 0.3335, 0.5475], ["N", 0.0, 0.5, 0.534], ["N", 0.1667, 0.8333, 0.534], ["N", 0.0, 0.0, 0.534], ["N", 0.1667, 0.3333, 0.534], ["N", 0.3333, 0.6667, 0.534], ["N", 0.3333, 0.1667, 0.534], ["N", 0.5, 0.5, 0.534], ["N", 0.6667, 0.8333, 0.534], ["N", 0.5, 0.0, 0.534], ["N", 0.6667, 0.3333, 0.534], ["N", 0.8333, 0.6667, 0.534], ["N", 0.8333, 0.1667, 0.534], ["Ga", 0.0, 0.5, 0.4919], ["Ga", 0.1667, 0.8333, 0.4919], ["Ga", 0.0, 0.0, 0.4919], ["Ga", 0.1667, 0.3333, 0.4919], ["Ga", 0.3333, 0.6667, 0.4919], ["Ga", 0.3333, 0.1667, 0.4919], ["Ga", 0.5, 0.5, 0.4919], ["Ga", 0.6667, 0.8333, 0.4919], ["Ga", 0.5, 0.0, 0.4919], ["Ga", 0.6667, 0.3333, 0.4919], ["Ga", 0.8333, 0.6667, 0.4919], ["Ga", 0.8333, 0.1667, 0.4919], ["N", 0.1667, 0.6667, 0.4781], ["N", 0.3333, 1.0, 0.4781], ["N", 0.1667, 0.1667, 0.4781], ["N", 0.3333, 0.5, 0.4781], ["N", 0.5, 0.8333, 0.4781], ["N", 0.5, 0.3333, 0.4781], ["N", 0.6667, 0.6667, 0.4781], ["N", 0.8333, 1.0, 0.4781], ["N", 0.6667, 0.1667, 0.4781], ["N", 0.8333, 0.5, 0.4781], ["N", 0.0, 0.8333, 0.4781], ["N", 1.0, 0.3333, 0.4781], ["Ga", 0.1667, 0.6667, 0.436], ["Ga", 0.3333, 1.0, 0.436], ["Ga", 0.1667, 0.1667, 0.436], ["Ga", 0.3333, 0.5, 0.436], ["Ga", 0.5, 0.8333, 0.436], ["Ga", 0.5, 0.3333, 0.436], ["Ga", 0.6667, 0.6667, 0.436], ["Ga", 0.8333, 1.0, 0.436], ["Ga", 0.6667, 0.1667, 0.436], ["Ga", 0.8333, 0.5, 0.436], ["Ga", 0.0, 0.8333, 0.436], ["Ga", 1.0, 0.3333, 0.436], ["N", 0.0, 0.5, 0.4223], ["N", 0.1667, 0.8333, 0.4223], ["N", 0.0, 0.0, 0.4223], ["N", 0.1667, 0.3333, 0.4223], ["N", 0.3333, 0.6667, 0.4223], ["N", 0.3333, 0.1667, 0.4223], ["N", 0.5, 0.5, 0.4223], ["N", 0.6667, 0.8333, 0.4223], ["N", 0.5, 0.0, 0.4223], ["N", 0.6667, 0.3333, 0.4223], ["N", 0.8333, 0.6667, 0.4223], ["N", 0.8333, 0.1667, 0.4223], ["Ga", 0.0, 0.5, 0.3801], ["Ga", 0.1667, 0.8333, 0.3801], ["Ga", 0.0, 0.0, 0.3801], ["Ga", 0.1667, 0.3333, 0.3801], ["Ga", 0.3333, 0.6667, 0.3801], ["Ga", 0.3333, 0.1667, 0.3801], ["Ga", 0.5, 0.5, 0.3801], ["Ga", 0.6667, 0.8333, 0.3801], ["Ga", 0.5, 0.0, 0.3801], ["Ga", 0.6667, 0.3333, 0.3801], ["Ga", 0.8333, 0.6667, 0.3801], ["Ga", 0.8333, 0.1667, 0.3801], ["N", 0.1667, 0.6667, 0.3664], ["N", 0.3333, 1.0, 0.3664], ["N", 0.1667, 0.1667, 0.3664], ["N", 0.3333, 0.5, 0.3664], ["N", 0.5, 0.8333, 0.3664], ["N", 0.5, 0.3333, 0.3664], ["N", 0.6667, 0.6667, 0.3664], ["N", 0.8333, 1.0, 0.3664], ["N", 0.6667, 0.1667, 0.3664], ["N", 0.8333, 0.5, 0.3664], ["N", 0.0, 0.8333, 0.3664], ["N", 1.0, 0.3333, 0.3664], ["H", 0.3333, 1.0, 0.3444], ["H", 0.1667, 0.1667, 0.3444], ["H", 0.3333, 0.5, 0.3444], ["H", 0.5, 0.8333, 0.3444], ["H", 0.6667, 0.6667, 0.3444], ["H", 0.6667, 0.1667, 0.3444], ["H", 0.8333, 0.5, 0.3444], ["H", 0.0, 0.8333, 0.3444], ["H", 1.0, 0.3333, 0.3444], ["Ga", 0.9959, 0.5028, 0.0018], ["Ga", 0.1624, 0.8285, 0.0002], ["Ga", 0.9959, 0.9991, 0.9993], ["Ga", 0.1643, 0.3333, 0.9997], ["Ga", 0.3265, 0.6662, 0.999], ["Ga", 0.33, 0.1687, 0.9994], ["Ga", 0.4945, 0.4999, 0.0012], ["Ga", 0.6638, 0.8309, 0.0006], ["Ga", 0.4957, 0.9975, 0.0005], ["Ga", 0.6628, 0.3353, 0.0018], ["Ga", 0.8287, 0.6624, 0.0005], ["Ga", 0.8337, 0.1705, 0.0], ["N", 0.1651, 0.6669, 0.0154], ["N", 0.3306, 0.0015, 0.0129], ["N", 0.1626, 0.1645, 0.0139], ["N", 0.3288, 0.5022, 0.014], ["N", 0.496, 0.8318, 0.0134], ["N", 0.4958, 0.3322, 0.0142], ["N", 0.6633, 0.6649, 0.0145], ["N", 0.8311, 0.0017, 0.0131], ["N", 0.6631, 0.1668, 0.0137], ["N", 0.8268, 0.4977, 0.0153], ["N", 0.9951, 0.8311, 0.0132], ["N", 0.9993, 0.3356, 0.0136], ["Ga", 0.1673, 0.667, 0.0564], ["Ga", 0.3329, 0.0005, 0.0554], ["Ga", 0.1662, 0.1664, 0.0556], ["Ga", 0.3324, 0.5007, 0.0557], ["Ga", 0.4989, 0.8325, 0.0555], ["Ga", 0.4991, 0.333, 0.056], ["Ga", 0.6663, 0.6663, 0.056], ["Ga", 0.8335, 0.0003, 0.0555], ["Ga", 0.6663, 0.1666, 0.0558], ["Ga", 0.8326, 0.5001, 0.0566], ["Ga", 0.9994, 0.833, 0.0554], ["Ga", 0.0005, 0.3338, 0.0557], ["N", 0.0, 0.5, 0.0696], ["N", 0.1667, 0.8333, 0.0696], ["N", 0.0, 0.0, 0.0696], ["N", 0.1667, 0.3333, 0.0696], ["N", 0.3333, 0.6667, 0.0696], ["N", 0.3333, 0.1667, 0.0696], ["N", 0.5, 0.5, 0.0696], ["N", 0.6667, 0.8333, 0.0696], ["N", 0.5, 0.0, 0.0696], ["N", 0.6667, 0.3333, 0.0696], ["N", 0.8333, 0.6667, 0.0696], ["N", 0.8333, 0.1667, 0.0696], ["Ga", 0.0, 0.5, 0.1118], ["Ga", 0.1667, 0.8333, 0.1118], ["Ga", 0.0, 0.0, 0.1118], ["Ga", 0.1667, 0.3333, 0.1118], ["Ga", 0.3333, 0.6667, 0.1118], ["Ga", 0.3333, 0.1667, 0.1118], ["Ga", 0.5, 0.5, 0.1118], ["Ga", 0.6667, 0.8333, 0.1118], ["Ga", 0.5, 0.0, 0.1118], ["Ga", 0.6667, 0.3333, 0.1118], ["Ga", 0.8333, 0.6667, 0.1118], ["Ga", 0.8333, 0.1667, 0.1118], ["N", 0.1667, 0.6667, 0.1255], ["N", 0.3333, 1.0, 0.1255], ["N", 0.1667, 0.1667, 0.1255], ["N", 0.3333, 0.5, 0.1255], ["N", 0.5, 0.8333, 0.1255], ["N", 0.5, 0.3333, 0.1255], ["N", 0.6667, 0.6667, 0.1255], ["N", 0.8333, 1.0, 0.1255], ["N", 0.6667, 0.1667, 0.1255], ["N", 0.8333, 0.5, 0.1255], ["N", 0.0, 0.8333, 0.1255], ["N", 1.0, 0.3333, 0.1255], ["Ga", 0.1667, 0.6667, 0.1676], ["Ga", 0.3333, 1.0, 0.1676], ["Ga", 0.1667, 0.1667, 0.1676], ["Ga", 0.3333, 0.5, 0.1676], ["Ga", 0.5, 0.8333, 0.1676], ["Ga", 0.5, 0.3333, 0.1676], ["Ga", 0.6667, 0.6667, 0.1676], ["Ga", 0.8333, 1.0, 0.1676], ["Ga", 0.6667, 0.1667, 0.1676], ["Ga", 0.8333, 0.5, 0.1676], ["Ga", 0.0, 0.8333, 0.1676], ["Ga", 1.0, 0.3333, 0.1676], ["N", 0.0, 0.5, 0.1814], ["N", 0.1667, 0.8333, 0.1814], ["N", 0.0, 0.0, 0.1814], ["N", 0.1667, 0.3333, 0.1814], ["N", 0.3333, 0.6667, 0.1814], ["N", 0.3333, 0.1667, 0.1814], ["N", 0.5, 0.5, 0.1814], ["N", 0.6667, 0.8333, 0.1814], ["N", 0.5, 0.0, 0.1814], ["N", 0.6667, 0.3333, 0.1814], ["N", 0.8333, 0.6667, 0.1814], ["N", 0.8333, 0.1667, 0.1814], ["Ga", 0.0, 0.5, 0.2235], ["Ga", 0.1667, 0.8333, 0.2235], ["Ga", 0.0, 0.0, 0.2235], ["Ga", 0.1667, 0.3333, 0.2235], ["Ga", 0.3333, 0.6667, 0.2235], ["Ga", 0.3333, 0.1667, 0.2235], ["Ga", 0.5, 0.5, 0.2235], ["Ga", 0.6667, 0.8333, 0.2235], ["Ga", 0.5, 0.0, 0.2235], ["Ga", 0.6667, 0.3333, 0.2235], ["Ga", 0.8333, 0.6667, 0.2235], ["Ga", 0.8333, 0.1667, 0.2235], ["N", 0.1667, 0.6667, 0.2373], ["N", 0.3333, 1.0, 0.2373], ["N", 0.1667, 0.1667, 0.2373], ["N", 0.3333, 0.5, 0.2373], ["N", 0.5, 0.8333, 0.2373], ["N", 0.5, 0.3333, 0.2373], ["N", 0.6667, 0.6667, 0.2373], ["N", 0.8333, 1.0, 0.2373], ["N", 0.6667, 0.1667, 0.2373], ["N", 0.8333, 0.5, 0.2373], ["N", 0.0, 0.8333, 0.2373], ["N", 1.0, 0.3333, 0.2373], ["H", 0.3333, 1.0, 0.2592], ["H", 0.1667, 0.1667, 0.2592], ["H", 0.3333, 0.5, 0.2592], ["H", 0.5, 0.8333, 0.2592], ["H", 0.6667, 0.6667, 0.2592], ["H", 0.6667, 0.1667, 0.2592], ["H", 0.8333, 0.5, 0.2592], ["H", 0.0, 0.8333, 0.2592], ["H", 1.0, 0.3333, 0.2592], ["O", 0.4122, 0.228, 0.8248], ["O", 0.1729, 0.3239, 0.9608], ["O", 0.058, 0.3686, 0.7429], ["O", 0.1075, 0.0124, 0.9082], ["O", 0.0272, 0.8619, 0.7429], ["O", 0.8878, 0.6824, 0.6436], ["O", 0.9052, 0.481, 0.7514], ["Ge", 0.0291, 0.8465, 0.6602], ["Ge", 0.3217, 0.3408, 0.8044], ["O", 0.2062, 0.9197, 0.8313], ["Ge", 0.6616, 0.6911, 0.9369], ["O", 0.5565, 0.4746, 0.8587], ["Ge", 0.6651, 0.1675, 0.9482], ["O", 0.6868, 0.9574, 0.8072], ["O", 0.7756, 0.978, 0.7498], ["O", 0.84, 0.1886, 0.6435], ["Ge", 0.3608, 0.8039, 0.7266], ["O", 0.7864, 0.2594, 0.8073], ["O", 0.0295, 0.6302, 0.8536], ["Mg", 0.1593, 0.3933, 0.8615], ["Mg", 0.8501, 0.4245, 0.8404], ["Ge", 0.7235, 0.6528, 0.7193], ["Ge", 0.3362, 0.4765, 0.6585], ["Ge", 0.6963, 0.1021, 0.8247], ["O", 0.6801, 0.8661, 0.6451], ["O", 0.506, 0.9483, 0.7436], ["O", 0.1329, 0.7232, 0.9098], ["Mg", 0.3424, 0.0124, 0.6648], ["O", 0.2618, 0.2, 0.779], ["O", 0.2888, 0.0759, 0.7296], ["O", 0.659, 0.3478, 0.6423], ["O", 0.5185, 0.2199, 0.6861], ["O", 0.8977, 0.3731, 0.6913], ["O", 0.3818, 0.6468, 0.6428], ["Ge", 0.0753, 0.5663, 0.8889], ["Mg", 0.1929, 0.9895, 0.9424], ["Ge", 0.3242, 0.3395, 0.9457], ["Mg", 0.5191, 0.3598, 0.7153], ["Ge", 0.9163, 0.9403, 0.7459], ["O", 0.317, 0.8866, 0.6973], ["O", 0.8146, 0.8058, 0.9165], ["O", 0.0904, 0.4847, 0.9226], ["Mg", 0.7257, 0.3309, 0.774], ["O", 0.3284, 0.7622, 0.8343], ["O", 0.7489, 0.2092, 0.7409], ["Ge", 0.3746, 0.048, 0.8212], ["Ge", 0.7574, 0.4949, 0.9362], ["O", 0.3253, 0.3485, 0.9081], ["Ge", 0.9057, 0.3558, 0.7286], ["O", 0.8522, 0.4679, 0.9111], ["O", 0.6527, 0.815, 0.9616], ["O", 0.484, 0.4699, 0.6398], ["O", 0.9804, 0.3926, 0.8712], ["Ge", 0.1379, 0.6493, 0.9441], ["Mg", 0.1778, 0.1853, 0.6973], ["Ge", 0.6756, 0.0274, 0.7296], ["O", 0.0122, 0.2022, 0.6833], ["O", 0.088, 0.1928, 0.862], ["O", 0.826, 0.195, 0.9608], ["O", 0.5178, 0.7001, 0.862], ["Mg", 0.2331, 0.1702, 0.8851], ["O", 0.7238, 0.5181, 0.7003], ["O", 0.6737, 0.2944, 0.8585], ["O", 0.0535, 0.1163, 0.7363], ["Mg", 0.1492, 0.5363, 0.7716], ["O", 0.0009, 0.4763, 0.645], ["Ge", 0.1502, 0.2777, 0.754], ["O", 0.4558, 0.7429, 0.7042], ["O", 0.6877, 0.1752, 0.9121], ["O", 0.2582, 0.4966, 0.6902], ["Mg", 0.5132, 0.8368, 0.6653], ["O", 0.6664, 0.3298, 0.9597], ["Ge", 0.4898, 0.3136, 0.6574], ["O", 0.5202, 0.0098, 0.9598], ["O", 0.8973, 0.0827, 0.9056], ["Mg", 0.5099, 0.585, 0.8323], ["Mg", 0.8395, 0.0151, 0.6666], ["Ge", 0.9958, 0.3262, 0.6624], ["O", 0.7498, 0.4776, 0.8035], ["O", 0.3246, 0.1805, 0.9586], ["O", 0.5407, 0.2965, 0.7548], ["O", 0.6925, 0.707, 0.8112], ["O", 0.4724, 0.4787, 0.9623], ["O", 0.8159, 0.832, 0.7125], ["Ge", 0.1611, 0.8864, 0.7154], ["Mg", 0.8836, 0.5449, 0.673], ["O", 0.0095, 0.9912, 0.9598], ["Mg", 0.4787, 0.8172, 0.9353], ["O", 0.1786, 0.8681, 0.6409], ["O", 0.0954, 0.6534, 0.7958], ["O", 0.7766, 0.6295, 0.9615], ["O", 0.9848, 0.5563, 0.9656], ["Ge", 0.8009, 0.8916, 0.8115], ["O", 0.3572, 0.1673, 0.6392], ["O", 0.1712, 0.3603, 0.6408], ["O", 0.2451, 0.5862, 0.8772], ["O", 0.6389, 0.5307, 0.918], ["O", 0.3711, 0.3431, 0.6812], ["O", 0.1843, 0.3701, 0.7873], ["O", 0.0203, 0.7398, 0.6912], ["O", 0.774, 0.1101, 0.8585], ["O", 0.4513, 0.8846, 0.8938], ["Ge", 0.3964, 0.7491, 0.8688], ["O", 0.3058, 0.6842, 0.9594], ["O", 0.7671, 0.6426, 0.757], ["O", 0.1917, 0.7705, 0.7407], ["O", 0.3942, 0.0347, 0.7845], ["O", 0.3203, 0.6327, 0.7479], ["O", 0.5189, 0.0419, 0.8368], ["O", 0.3118, 0.4163, 0.8362], ["Ge", 0.9106, 0.0767, 0.8672], ["O", 0.1482, 0.9954, 0.6858], ["Mg", 0.6569, 0.1703, 0.6665], ["Ge", 0.9475, 0.9717, 0.9241], ["Ge", 0.6742, 0.5662, 0.7892], ["Mg", 0.491, 0.5351, 0.8921], ["O", 0.5145, 0.6762, 0.9192], ["O", 0.6866, 0.0326, 0.692], ["Ge", 0.1603, 0.7382, 0.8289], ["Mg", 0.9021, 0.3112, 0.9127], ["O", 0.8756, 0.9301, 0.8461], ["O", 0.4882, 0.4857, 0.7928], ["Mg", 0.9976, 0.6864, 0.7617], ["O", 0.9744, 0.9633, 0.6442], ["O", 0.4103, 0.1653, 0.8793], ["O", 0.9256, 0.9295, 0.7851], ["O", 0.1753, 0.8282, 0.9611], ["Ge", 0.3747, 0.5585, 0.7202], ["Ge", 0.3774, 0.1477, 0.7608], ["O", 0.5011, 0.9999, 0.6451], ["Ge", 0.5267, 0.3082, 0.8577], ["O", 0.2986, 0.3654, 0.7324], ["O", 0.5379, 0.5617, 0.7228], ["Mg", 0.5544, 0.0902, 0.8813]]}, "definitions": "The barrier for holes is the channel's valence edge less the insulator's, and that for electrons is the insulator's conduction edge less the channel's. By our own rule, the glass's valence edge passes over one filled level for every 20 anions, which in oxides usually puts it 0.2 to 0.7 eV under the highest, and with nitrogen can put it further. Its conduction edge passes over up to as many empty levels that are spread over fewer than ten atoms.", "notes_on_the_results": {"known_limit": "Against 12 measured cases on GaN and SiC, ten of this method's conduction edges were within about 0.8 eV, as often high as low. MgO's was about 3 eV too low, and that of an oxide of Al and Ti 1.5 eV too high. So a change in the barrier for electrons between insulators was no better than predicting none. "}, "run_times": ["r²SCAN and HSE06 on the channel's crystal (4 atoms): 11 s on 16 vCPUs (Intel Xeon).", "melt, quench and vibrations of the glass with PET-MAD, 6 runs (117 atoms): 1,031 to 1,097 s each on 4 vCPUs (Intel Xeon).", "r²SCAN relaxation of the glass in the DFT code, 6 runs (117 atoms): 153 to 381 s each on 16 vCPUs (AMD EPYC, Intel Xeon).", "levels of the glass in the DFT code, once with HSE06 and twice with dielectric-dependent PBE0, 6 runs (117 atoms): 289 to 491 s each on 16 vCPUs (AMD EPYC).", "melt and quench of the insulator on the channel with PET-MAD, 10 runs (302 atoms): 1,210 to 2,811 s each on 16 vCPUs (AMD EPYC).", "r²SCAN relaxation of the stack in the DFT code, 10 runs (392 atoms): 308 to 694 s each on 16 vCPUs (AMD EPYC, Intel Xeon)."]}